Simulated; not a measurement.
{"formula": "Cu2CdGeSe4", "space_group": "I-42m", "property": "phonon-limited carrier mobility", "of": {"carriers": "electrons"}, "method": {"name": "An attempt at the Boltzmann equation with all phonons and electron–phonon matrix elements in PBEsol at the structure given", "program": "ABINIT 10.8.3"}, "notes": ["The remaining notes are on the crystal's structure and ground state.", "r²SCAN puts Cu's and Ag's filled d levels too high, so such a compound's gap is typically 0.6 to 1.1 eV too narrow, and can close."], "caution": "Some of these results are doubtful; see the notes after them.", "values": {"drift_mobility_300K_cm2_per_V_s": null}, "structure": {"cell": {"a": 5.774, "c": 11.083}, "sites": [["Cu", "4d", 0, 0.5, 0.25], ["Cd", "2a", 0, 0, 0], ["Ge", "2b", 0, 0, 0.5], ["Se", "8i", 0.2306, 0.2306, 0.3647]], "relaxed_in": "r²SCAN", "starting_structure": "a calculated one from the Materials Project"}, "ground_state": {"method": "r²SCAN", "program": "our DFT code", "energy_above_hull_meV_per_atom": 3, "magnetic_order": "none"}, "notes_on_the_results": {"notes": ["No value is given, since we calculate the scattering in PBEsol, in which this crystal's valence and conduction bands overlap or lie under 0.1 eV apart, or else meet once spin–orbit coupling is added.", "The remaining notes are on the crystal's structure and ground state.", "Learned potentials relaxed some other structures of this formula and put them higher, and DFT didn't calculate them, so one may still be lower."], "on_the_method": {"known_error": "It leaves out defects, dopants, polarons and two-phonon scattering, and our tests, in which ten mobilities came out 0.7 to 3.2 times those measured, had no run that failed a check, as this one did."}}, "run_times": {"this_property": ["ABINIT, PBEsol search for band valleys with its ground state (8 atoms): 9.0 min on 32 vCPUs (Intel Xeon)."]}}